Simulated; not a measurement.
{"step": "CH3OH* → CH2OH* + H*", "covered_by": "(CH3)3CN*, 5 in the cell, or 3.0 a nm²", "face": "Mo(321)", "about": "Part of a network of reactions for the thermal atomic layer deposition of Mo on itself. The slab was cut from the crystal at rev-vdW-DF2's lattice (a = 3.149 Å), and is 8.2 Å thick, with its lowest 45% of atoms held. It has narrow (110) terraces, between close-packed steps. In rev-vdW-DF2's tests of this slab with Cl, CO and an adatom, a finer k-mesh than the energies' moved an energy of adsorption by up to 0.02 eV (0.9%), a wider cell (where the site was the same) by 0.010 eV (0.5%), and more held layers by 0.007 eV (0.4%), where the percentages are of those energies' mean size.", "method": "Plane-wave PAW DFT in our DFT code. rev-vdW-DF2 made the structures and vibrations, from starts that learned potentials proposed, and r²SCAN+rVV10, optB88-vdW and RPBE are single points on those structures. optB88-vdW is close kin to rev-vdW-DF2, so their agreement shows little. RPBE has no dispersion, so it binds large fragments too weakly, to the slab and to each other. A star marks what is adsorbed. Energies are electronic, with no zero-point energy unless they say so. PET-MAD ran with D3 dispersion. The slab is Mo99, with its lowest 45 atoms held, in a cell of 1.67 nm² by 27.5 Å, with a dipole correction. Its k-mesh is 2×2 shifted for structures and 2×2 shifted for energies, which are extrapolated from a Gaussian smearing of 0.2 eV. Each energy had a search for lower electronic states. rev-vdW-DF2's also tested for a magnet, and the other methods have spin only where it found one. In a bond or a structure the slab's atoms are marked (s) and the layer's (l), and z is from the slab's highest atom under the layer alone. Atoms count as bonded within 1.22 times the sum of their covalent radii plus 0.1 Å, and hollows of different stacking aren't told apart. Wavenumbers are with the slab held still, so by the reduced mass the stretch of a bond to one of its atoms is too low, by up to about half where that atom is much the lighter. The layer is held still too, so the stretch of a heavy atom's bond to one of its light atoms can be several times too low. The layer's copies are spectators, and whatever the equation names is added to them. Every structure has that same count, which stay whole on the slab but are arranged anew, and its energy is taken against the layer alone, as its own search arranged it, which needn't be the lowest way. What is added can squeeze the spectators into the rest of a small cell, which can cost more than on a wide face at this coverage. Only a metal atom that is added, bare or in a complex, may bond to spectators, and not if one of its ligands is their like. Any other bond to one counts as another species, and so as another step. Whether such a layer would form, or last at a process's temperature, isn't tested here. Each reactant and product is at its lowest found, in a cell of its own with the whole layer.", "the_layer_alone_in_rev-vdW-DF2": {"copies_by_their_bonds": {"N to 3 Mo": 4, "N to 2 Mo": 1}}, "search": "The learned potential PET-MAD began 18 scans and 40 guesses with the bonds half made, tried tops in 64 further arrangements of the spectators, and refined the lowest. DFT tried 4 of its lowest paths, and a lower one may exist. Moves between sites, of the spectators too, are taken to be faster than the step.", "known_errors": ["Against 15 barriers of small molecules on Ru, Rh, Ir and NiAl, derived from measurements (three are those of functionals that match molecular beams, one of them RPBE), the mean absolute error was 0.41 eV (46% of the mean size) in rev-vdW-DF2, 0.50 (55%) in r²SCAN+rVV10, 0.35 (39%) in optB88-vdW and 0.16 (18%) in RPBE. On average rev-vdW-DF2 put the 7 from the gas 0.56 eV (77%) too low, the 5 splittings on the surface 0.29 eV (31%) too low and the 3 recombinations 0.28 eV (22%) too high. In rev-vdW-DF2, 29 differences between them of over 0.2 eV (0.87 on average) were 58% off, and 86% had the right sign. So rev-vdW-DF2 missed our pass mark (0.2 eV and 25%, with differences under 50% off and 85% right in sign). RPBE met it. Trends between faces are barely tested. No measured case had a halogen, a precursor or a large ligand, or was on Mo or a silicide.", "That check is of clean faces. Among spectators only two values were checked, water's binding among O on Ru and CO's barrier to burning among O on Rh (with 0.44 of a layer, against the measured 0.5), and the mean absolute error was 0.18 eV (20% of the mean size) in rev-vdW-DF2, 0.33 (37%) in r²SCAN+rVV10, 0.18 (21%) in optB88-vdW and 0.27 (30%) in RPBE. These are too few for a pass.", "A lower arrangement may exist. A fragment that is no step's reactant has seldom had such a start.", "Of 161 random states and tops on covered faces, a search twice as long from another seed found one lower by over 0.1 eV for 29 (18%), by 1.12 eV at most, and only a higher one for 25. It found one for 1 of the 2 that had none.", "In 14 random cases with no spin in the narrower cells, VASP's r²SCAN+rVV10 gave the saddles' heights over their two ends within 0.008 eV of this program's on average (1.0% of their mean size), and 0.04 eV at worst."], "outcome": "The top is a saddle that was converged on DFT's forces, with a negative curvature along its mode. DFT relaxations from its two sides gave the structures before and after it. Those could stop at 0.05 eV/Å, so either may be a shelf and no true minimum.", "top_above_the_reactants_eV": {"covered": {"rev-vdW-DF2": 0.85, "r²SCAN+rVV10": 0.92, "optB88-vdW": 0.95, "RPBE": 1.33, "range": "0.48 eV, 47% of their mean size (0.10 eV without RPBE)"}, "clean": {"rev-vdW-DF2": 0.67, "r²SCAN+rVV10": 0.69, "optB88-vdW": 0.75, "RPBE": 0.83}}, "top_above_the_free_molecule_eV": {"covered": {"rev-vdW-DF2": -0.02, "r²SCAN+rVV10": -0.13, "optB88-vdW": 0.0, "RPBE": 1.34, "range": "1.47 eV, 395% of their mean size (0.13 eV without RPBE)", "signs": "differ, but only by RPBE's"}, "clean": {"rev-vdW-DF2": -0.37, "r²SCAN+rVV10": -0.5, "optB88-vdW": -0.3, "RPBE": 0.38}}, "top_above_the_products_eV": {"covered": {"rev-vdW-DF2": 1.64, "r²SCAN+rVV10": 1.83, "optB88-vdW": 1.65, "RPBE": 1.94, "range": "0.30 eV, 17% of their mean size (0.19 eV without RPBE)"}, "clean": {"rev-vdW-DF2": 1.27, "r²SCAN+rVV10": 1.43, "optB88-vdW": 1.32, "RPBE": 1.37}}, "reaction_energy_eV": {"covered": {"rev-vdW-DF2": -0.79, "r²SCAN+rVV10": -0.91, "optB88-vdW": -0.7, "RPBE": -0.61, "range": "0.30 eV, 40% of their mean size (0.21 eV without RPBE)", "signs": "agree"}, "clean": {"rev-vdW-DF2": -0.6, "r²SCAN+rVV10": -0.74, "optB88-vdW": -0.57, "RPBE": -0.54}}, "rise_of_the_top_from_the_clean_face_eV": {"rev-vdW-DF2": 0.35, "r²SCAN+rVV10": 0.37, "optB88-vdW": 0.3, "RPBE": 0.96, "range": "0.66 eV, 133% of their mean size (0.07 eV without RPBE)", "signs": "agree"}, "rates": {"about": "By transition-state theory, at kT/h over the highest in free energy of the top and the two sides, with no tunnelling, diffusion or count of equivalent paths. Where two fragments meet, a constant is per site, and is to be multiplied by both coverages. The adsorbate's atoms vibrate harmonically on a rigid slab, with imaginary modes and those under 50 cm⁻¹ raised to that, which understates the entropy of what is loosely bound. They leave out the layer's own vibrations and the entropy of its arrangements.", "°C": [200, 300, 400], "forward": {"rev-vdW-DF2_zero_point_change_to_the_top_eV": -0.19, "rev-vdW-DF2_prefactor_over_the_top_at_300_°C_per_s": "2.4e+12", "log10_rate_constant_per_s": {"rev-vdW-DF2": [5.3, 6.6, 7.5], "r²SCAN+rVV10": [4.6, 6.0, 7.0], "optB88-vdW": [4.2, 5.7, 6.7], "RPBE": [0.2, 2.4, 3.9], "range": [5.1, 4.2, 3.6], "range_without_RPBE": [1.1, 0.9, 0.8]}}, "backward": {"rev-vdW-DF2_zero_point_change_to_the_top_eV": -0.03, "rev-vdW-DF2_prefactor_over_the_top_at_300_°C_per_s": "6.9e+12", "log10_rate_constant_per_s": {"rev-vdW-DF2": [-4.3, -1.3, 0.8], "r²SCAN+rVV10": [-6.4, -3.0, -0.6], "optB88-vdW": [-4.5, -1.4, 0.7], "RPBE": [-7.5, -4.0, -1.4], "range": [3.2, 2.7, 2.2], "range_without_RPBE": [2.1, 1.7, 1.4]}}, "from_the_gas": {"about": "Of an ideal gas that is trapped at every collision, and then either leaves or takes this step, on 15 sites a nm². It assumes a free way to where the path begins, which may be a ready hole in the layer, so the real chance may be orders of magnitude lower.", "collisions_per_site_and_s_at_10_Pa": [14000.0, 13000.0, 12000.0], "log10_chance_per_collision_if_the_way_in_is_free": {"rev-vdW-DF2": [-3.0, -3.2, -3.3], "r²SCAN+rVV10": [-1.8, -2.2, -2.4], "optB88-vdW": [-3.3, -3.4, -3.5], "RPBE": [-17.4, -15.1, -13.4], "range": [15.6, 12.9, 11.0], "range_without_RPBE": [1.5, 1.2, 1.1]}}}, "in_rev-vdW-DF2": {"apart": {"CH3OH*": "O to 1 Mo", "CH2OH*": "C to 2 Mo; O to 1 Mo", "H*": "H to 2 Mo"}, "along_the_path": {"before": {"eV_against_the_top_on_the_structures_mesh": -0.57, "parting_C1–H2_Å": 1.11, "bonded": "O to 1 Mo"}, "top": {"eV_against_the_top_on_the_structures_mesh": 0.0, "parting_C1–H2_Å": 1.5, "bonded": "C to 1 Mo; H to 1 Mo; O to 1 Mo"}, "after": {"eV_against_the_top_on_the_structures_mesh": -0.99, "parting_C1–H2_Å": 2.81, "bonded": "C to 2 Mo; H to 3 Mo; O to 1 Mo"}}, "at_the_top": {"bonds_to_the_slab_Å": {"C1–Mo(s)": [2.34], "H2–Mo(s)": [1.85], "O5–Mo(s)": [2.25]}, "own_bonds_Å": {"C1–H3": 1.1, "C1–H4": 1.1, "C1–O5": 1.46, "O5–H6": 1.01}, "bader_charge_e": -0.42, "bader_charges_e": {"C1": 0.16, "H2": -0.09, "H3": 0.04, "H4": 0.04, "O5": -1.09, "H6": 0.52}, "work_function_eV": {"the_layer_alone": 3.45, "with_it": 3.39}, "wavenumbers_cm-1": "1094i 125 165 238 299 367 570 663 681 872 1045 1160 1275 1378 1549 2943 3032 3035", "to_the_nearest_spectators_Å": ["H3–H(l) 2.09", "H4–H(l) 2.11", "O5–H(l) 2.87"], "structure_Å": "C1 0.00 0.00 1.79; H2 0.17 0.78 0.52; H3 0.60 -0.73 2.35; H4 -0.06 0.91 2.40; O5 -1.33 -0.59 1.66; H6 -1.91 0.06 1.15; Mo(s) 1.31 -0.54 -0.07; Mo(s) -1.20 -2.04 -0.06; H(l) 2.20 -2.07 2.15; H(l) 0.79 2.68 1.62; H(l) -4.10 -1.07 2.21"}}, "notes": ["Some of the clean face's values are from a cell of another width."], "doubts": ["The barrier to getting through the layer from the gas has no estimate here, and may be what limits this step."], "run_times": ["a search for a fragment's layers with the learned potential PET-MAD (225 atoms): 6,111 s on 16 vCPUs (AMD EPYC).", "anneals by molecular dynamics, and relaxations with a learned potential, and not DFT (169 atoms): 160 s on one shared H100.", "relaxations with a learned potential, and not DFT (169 atoms): 2 s on one shared H100.", "rev-vdW-DF2 relaxation of a slab in our DFT code, 5 runs (169 atoms): 235 to 665 s each on 16 vCPUs (AMD EPYC).", "rev-vdW-DF2 single point on a slab in our DFT code, with a search for lower electronic states, 3 runs (169 to 175 atoms): 89 to 1,796 s each on 16 vCPUs (AMD EPYC, Intel Xeon).", "a search for a fragment's poses with the learned potential PET-MAD (105 atoms): 168 s on 16 vCPUs (Intel Xeon).", "a search for a step's saddles with the learned potential PET-MAD, 2 runs (105 to 175 atoms): 635 to 2,616 s each on 16 vCPUs (AMD EPYC).", "a search for a fragment's poses among spectators with the learned potential PET-MAD (175 atoms): 1,211 s on 16 vCPUs (Intel Xeon).", "rev-vdW-DF2 search for a saddle and its ends in our DFT code, with the learned potential PET-MAD choosing the steps (175 atoms): 3,721 s on 16 vCPUs (Intel Xeon).", "r²SCAN+rVV10 single point on a slab in our DFT code, with a search for lower electronic states, 2 runs (169 to 175 atoms): 481 to 645 s each on 16 vCPUs (Intel Xeon).", "optB88-vdW single point on a slab in our DFT code, with a search for lower electronic states, 2 runs (169 to 175 atoms): 103 to 151 s each on 16 vCPUs (AMD EPYC, Intel Xeon).", "RPBE single point on a slab in our DFT code, with a search for lower electronic states, 2 runs (169 to 175 atoms): 87 to 192 s each on 16 vCPUs (Intel Xeon).", "rev-vdW-DF2 force constants of an adsorbate by finite differences in our DFT code (175 atoms): 2,047 s on 16 vCPUs (Intel Xeon)."]}